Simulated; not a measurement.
{"formula": "MgVP4O12", "space_group": "C2/c", "property": "relaxed structure and formation energy", "method": {"name": "r²SCAN+U (U = 1 eV on V)", "program": "dft", "known_error": "On oxides and halides with a U in our tests, it missed measured formation enthalpies by 0.03 eV per atom and volumes by 1% on average. Its competing phases and elements may have used any of our builds. Put on one zero, their energies agreed within 0.13 meV per atom in nine of ten, but about one magnetic run in fifty ended in another state."}, "notes": ["A learned potential took the relaxation's first steps, and DFT finished it. No distortion of lower symmetry was looked for, except any that an order of spins or orbitals brings, so the crystal may be unstable against one.", "The hull is built from a list of measured and predicted phases of these elements, in the same method. Most of those were relaxed by a learned potential and then loosely by DFT, which in a few left the potential's cell as it was.", "The energies of the metals with a U, and of O₂, F₂ and Cl₂, each have a shift that is fitted to measured formation enthalpies.", "A label such as P1 counts that element's sites, in the structure's order.", "The formation energy is relative to hcp Mg, V's fitted energy, black P (measured enthalpies usually start from red P or else from white P, which lies higher) and O₂'s fitted energy.", "Our list of phases has no other structure of this formula, so none was compared.", "The relaxed crystal is itself among the listed phases, one from the Materials Project.", "In our tests on oxides, the gap in r²SCAN with a U missed measured ones by 0.5 eV on average, and was about as often too wide as too narrow.", "r²SCAN+U can choose the wrong magnetic order, or give one to a crystal that really has none."], "caution": "Some of these results are doubtful; see the notes after them.", "values": {"formation_energy_eV_per_atom": -2.567, "energy_above_hull_meV_per_atom": 8, "band_gap_eV": 2.92, "gap_is_direct": true, "least_direct_gap_eV": 2.92, "density_g_per_cm3": 2.99, "volume_Å3_per_atom": 12.08, "magnetic_order": "ferromagnetic", "kind_of_order_is_decided_in_this_method": false, "net_moment_μB_per_formula_unit": 3.0, "dimensions_of_bonding": 3, "is_polar": false, "nearest_neighbours_Å": {"P–O": 1.47, "Mg–O": 2.0, "V–O": 2.09}, "neighbours": {"Mg": "6 O (2 at 2.00, 2 at 2.11 and 2 at 2.15 Å) [MgO₆ octahedron, angles 81 to 95°]", "V": "6 O (2 at 2.09, 2 at 2.14 and 2 at 2.15 Å) [VO₆ octahedron, angles 80 to 100°]", "P1 and P2": "4 O at 1.47 to 1.60 Å", "O1": "1 P at 1.47 Å and 1 Mg at 2.00 Å", "O2 and O5": "1 P at 1.51 Å, 1 V at 2.14 to 2.15 Å and 1 Mg at 2.11 to 2.15 Å", "O3 and O4": "2 P at 1.59 to 1.60 Å (132 to 143° apart)", "O6": "1 P at 1.47 Å and 1 V at 2.09 Å (P–O–V 157°)"}, "shortest_distances_of_other_pairs_Å": {"Mg–V": 3.26}, "lowest_mixture_of_other_formulas": [{"formula": "MgP2O6", "space_group": "C2/c", "share_of_atoms": 0.5, "formation_energy_eV_per_atom": -2.693}, {"formula": "VP3O9", "space_group": "Cc", "share_of_atoms": 0.289, "formation_energy_eV_per_atom": -2.471, "structure_is_from": "the Materials Project"}, {"formula": "VPO4", "space_group": "Cmcm", "share_of_atoms": 0.2, "formation_energy_eV_per_atom": -2.574, "structure_is_from": "the Materials Project"}, {"formula": "P", "share_of_atoms": 0.011}], "energy_above_that_mixture_meV_per_atom": 8}, "structure": {"cell": {"a": 11.82, "b": 8.289, "c": 10.165, "beta": 119.17}, "sites": [["Mg", "4e", 0, 0.5489, 0.25], ["V", "4c", 0.25, 0.25, 0], ["P", "8f", 0.01, 0.2397, 0.479], ["P", "8f", 0.1967, 0.0105, 0.6933], ["O", "8f", 0.0279, 0.379, 0.4021], ["O", "8f", 0.0443, 0.2641, 0.9152], ["O", "8f", 0.0757, 0.1067, 0.1439], ["O", "8f", 0.1454, 0.1483, 0.5671], ["O", "8f", 0.1995, 0.423, 0.8236], ["O", "8f", 0.2309, 0.0759, 0.8424]], "relaxed_in": "r²SCAN+U (U = 1 eV on V)", "before_relaxation": {"source": "a calculated one from the Materials Project", "space_group": "C2/c", "cell": {"a": 12.01, "b": 8.424, "c": 10.238, "beta": 118.88}, "sites": [["Mg", "4e", 0, 0.5438, 0.25], ["V", "4c", 0.25, 0.25, 0], ["P", "8f", 0.0097, 0.2379, 0.4793], ["P", "8f", 0.1951, 0.0074, 0.6934], ["O", "8f", 0.0313, 0.3743, 0.4037], ["O", "8f", 0.0453, 0.2663, 0.9162], ["O", "8f", 0.077, 0.1114, 0.1459], ["O", "8f", 0.1418, 0.1439, 0.5671], ["O", "8f", 0.2014, 0.4234, 0.8251], ["O", "8f", 0.2288, 0.072, 0.8422]]}}, "notes_on_the_results": {"notes": ["The lowest orders that were compared lie within 1 meV per magnetic atom of each other, so in this method the crystal would order only below about 10 K, if at all, unless other pairs of spins couple more strongly.", "Through its 6 O, Mg shares edges with 2 V, and corners with 6 P. Through its 6 O, V shares edges with 2 Mg, and corners with 6 P. Through its 4 O, P1 shares corners with 2 Mg, 1 V and 2 P (P–O–P 132 to 143°). Through its 4 O, P2 shares corners with 1 Mg, 2 V and 2 P (P–O–P 132 to 143°).", "The magnetic order is undecided, since the lowest states are too close to rank with confidence.", "Occupations of the d shells' natural orbitals, out of 1 for each spin, with U = 1 eV on V: V, majority 0.99 × 3, 0.13, 0.12 and minority 0.11 × 2, 0.03 × 2, 0.02.", "The band gap is direct, at Γ. Both edges of the gap belong to the majority spin."]}, "run_times": {"relaxation_and_ground_state": ["The learned potential PET-OMat, first guess at the structure, which DFT may not use (36 atoms): 10 s on 4 vCPUs (Intel Xeon).", "r²SCAN+U single point, 12 runs (spin-polarised): from 11 s (36 atoms, 30 k-points, light settings) to 59 s (72 atoms, 60 k-points) on 16 vCPUs (AMD EPYC), summing to 4.4 min.", "r²SCAN+U single point (36 atoms, 30 k-points, light settings): 16 s on 4 vCPUs (AMD EPYC).", "r²SCAN+U relaxation (36 atoms, 30 k-points, spin-polarised, 8 steps): 40 s on 16 vCPUs (AMD EPYC).", "r²SCAN+U single point with band energies, 2 runs (36 atoms, 120 k-points, spin-polarised): 44 s (bands at 20 k-points) and 45 s (bands at 43 k-points) on 16 vCPUs (AMD EPYC).", "Together these used 1.8 vCPU-hours."]}}